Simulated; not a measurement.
{"formula": "BaPbHgO2I2", "space_group": "Cm", "property": "refractive index and optical absorption", "method": {"name": "r²SCAN with spin–orbit coupling, by independent particles, with the shift that would give HSE06's gap without the coupling, and without excitons, local fields or phonons", "program": "dft", "known_error": "In our tests it missed 15 measured gaps of compounds of Tl, Pb or Bi by 0.4 eV on average, mostly too low, and eight refractive indices were 4% too high."}, "notes": ["Each transition is smeared by 0.1 eV, which limits how well an onset is placed.", "In our tests on five halides of Tl or Pb, HSE06's gap with the coupling was 0.4 to 1.0 eV narrower than the measured one.", "The remaining notes are on the crystal's structure and ground state.", "The gap in r²SCAN+rVV10 is typically 20 to 30% too narrow, by our tests.", "With spin–orbit coupling a gap in r²SCAN+rVV10 is usually too narrow, so it needn't be nearer the real one than the gap without."], "structure": {"cell": {"a": 12.28, "b": 4.249, "c": 8.743, "beta": 123.39}, "sites": [["Ba", "2a", 0, 0, 0], ["Pb", "2a", 0.3866, 0, 0.562], ["Hg", "2a", 0.1844, 0, 0.7523], ["O", "2a", 0.0004, 0, 0.6968], ["O", "2a", 0.3706, 0, 0.8128], ["I", "2a", 0.6148, 0, 0.4078], ["I", "2a", 0.7647, 0, 0.1084]], "relaxed_in": "r²SCAN+rVV10", "starting_structure": "a calculated one from the Open Quantum Materials Database"}, "values": {"refractive_index_at_long_wavelengths": 2.28, "electronic_permittivity": 5.18, "refractive_index_at_589_nm": 2.41, "refractive_index_at_589_nm_by_polarisation": {"at 44° from c": 2.34, "along b": 2.41, "at 11° from a": 2.47}, "birefringence_at_long_wavelengths": 0.103, "birefringence_at_589_nm": 0.122, "abbe_number": 12, "onset_of_direct_absorption_at_1_per_μm_eV": 3.09, "onset_above_band_gap_eV": 0.26, "onset_of_direct_absorption_at_10_per_μm_eV": 3.41, "direct_absorption_at_589_nm_per_μm": 0, "efficiency_of_an_ideal_solar_cell_0.5_μm_thick_by_direct_absorption_percent": 3.2}, "ground_state": {"method": "r²SCAN+rVV10", "program": "dft", "energy_above_hull_meV_per_atom": 1, "magnetic_order": "none"}, "notes_on_the_results": {"notes": ["Every transition is moved up by 0.57 eV, which without the coupling would make the least direct gap 3.45 eV, as in HSE06. The coupling narrows r²SCAN's least direct gap by 0.38 eV, to 2.50 eV, which the shift makes 3.08 eV. It narrows r²SCAN's band gap by 0.57 eV, and the same change turns the 3.40 eV in HSE06 into 2.83 eV.", "The polarisations' onsets lie close together: their spread, from where one reaches 1 per μm to where all do, is 0.06 eV.", "Up to 10 eV, the mean ε₂, smoothed by 0.1 eV, has a peak of 7.3 at 6.9 eV.", "Sunlight (AM1.5G) offers 2.9 mA/cm² above the band gap of 2.83 eV, of which a film 500 nm thick on a mirror, with no reflection at its front, absorbs 1.4 by direct transitions. With only the radiative loss of a perfect absorber with that gap, a film's efficiency would be 3.2%.", "Without the coupling, by the same functional and shift, absorption would reach 1 per μm at 3.46 eV, which is 0.06 eV above its band gap of 3.40 eV; the spread between polarisations would be 0.19 eV; the index at 589 nm would be 2.35; the Abbe number would be 15.2; a film's efficiency would be 1.3%."]}, "run_times": {"this_property": ["r²SCAN single point, 2 runs (7 atoms): 14 s (60 k-points) and 25 s (200 k-points) on 4 vCPUs (Intel Xeon).", "r²SCAN single point with band energies, 2 runs (7 atoms, 60 k-points): 16 s (bands at 35 k-points) and 32 s (bands at 107 k-points) on 4 vCPUs (Intel Xeon).", "HSE06 single point with band energies (7 atoms, 60 k-points, bands at 8 k-points): 52 s on 16 vCPUs (Intel Xeon).", "r²SCAN+SOC single point with band energies (7 atoms, 60 k-points, with a search for the band edges over many further k-points): 27 s on 16 vCPUs (Intel Xeon).", "r²SCAN+SOC single point with independent-particle optics (7 atoms, 108 k-points, 2,916-point k-mesh for the optics, 170 bands): 13 min on 16 vCPUs (Intel Xeon).", "r²SCAN single point with independent-particle optics (7 atoms, 108 k-points, 2,916-point k-mesh for the optics, 85 bands): 2.4 min on 16 vCPUs (Intel Xeon).", "r²SCAN single point with independent-particle optics (7 atoms, 108 k-points, 85 bands, k·p interpolation between the k-points): 59 s on 4 vCPUs (Intel Xeon).", "Together these used 4.7 vCPU-hours."]}}